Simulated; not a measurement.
{"formula": "AsP", "space_group": "R-3m", "property": "relaxed structure and formation energy", "method": {"name": "r²SCAN+rVV10", "program": "dft", "known_error": "On layered crystals in our tests, it missed measured formation enthalpies by 0.08 eV per atom and volumes by 1.9% on average. Its competing phases and elements may have used any of our builds. Put on one zero, their energies agreed within 0.13 meV per atom in nine of ten, but about one magnetic run in fifty ended in another state."}, "notes": ["A learned potential took the relaxation's first steps, and DFT finished it. No distortion of lower symmetry was looked for, except any that an order of spins or orbitals brings, so the crystal may be unstable against one.", "The hull is built from a list of measured and predicted phases of these elements, in the same method. Most of those were relaxed by a learned potential and then loosely by DFT, which in a few left the potential's cell as it was.", "The states at the Fermi level are averaged over about 0.1 eV.", "The formation energy is relative to grey As and black P (measured enthalpies usually start from red P or else from white P, which lies higher)."], "structure": {"cell": {"a": 3.534, "c": 22.62}, "sites": [["As", "6c", 0, 0, 0.0962], ["P", "6c", 0, 0, 0.3743]], "relaxed_in": "r²SCAN+rVV10", "before_relaxation": {"source": "a calculated one from the Alexandria database", "space_group": "R-3m", "cell": {"a": 3.574, "c": 23.263}, "sites": [["As", "6c", 0, 0, 0.0939], ["P", "6c", 0, 0, 0.3731]]}}, "values": {"formation_energy_eV_per_atom": 0.047, "energy_above_hull_meV_per_atom": 47, "cohesive_energy_eV_per_atom": 3.26, "band_gap_eV": 0.0, "states_at_fermi_level_per_eV_per_atom": 0.11, "unenhanced_sommerfeld_coefficient_mJ_per_K2_per_mol_of_atoms": 0.26, "density_g_per_cm3": 4.31, "volume_Å3_per_atom": 20.39, "magnetic_order": "none", "dimensions_of_bonding": 2, "is_polar": false, "nearest_neighbours_Å": {"As–P": 2.39}, "neighbours": {"As": "3 P at 2.39 Å", "P": "3 As at 2.39 Å and 3 P at 2.76 Å"}, "lowest_mixture_of_other_formulas": [{"formula": "As", "share_of_atoms": 0.5}, {"formula": "P", "share_of_atoms": 0.5}], "energy_above_that_mixture_meV_per_atom": 47}, "measured": ["Measured on P0.5As0.5 (alloy, Cmce): band gap 0.26 eV (absorption edge from polarised infrared reflection)."], "notes_on_the_results": {"notes": ["Through its 3 P, As shares corners with 6 As (As–P–As 95°).", "The strongest bonds, judged by their lengths, form layers, and the shortest contact between those is P–P at 2.76 Å.", "Another structure of this formula, one from the Materials Project in space group C2/m, lies 22 meV per atom below the crystal. That structure has a formation energy of 0.025 eV per atom and 21.6 Å³ per atom, and is listed with 4 atoms in its primitive cell. On its own mesh of k-points, that structure's gap is 0.1 eV in r²SCAN+rVV10 (a full calculation, which looks between those k-points, may find it up to 1 eV narrower, or closed).", "No moments survive from a start with parallel spins.", "It has no gap, as the valence and conduction bands overlap, by at least 0.68 eV."]}, "run_times": {"relaxation_and_ground_state": ["The learned potential PET-MAD, first guess at the structure, which DFT may not use (4 atoms): 18 s on 4 vCPUs (Intel Xeon).", "r²SCAN+rVV10 single point, 3 runs (4 atoms): from 7 s (121 k-points, spin-polarised) to 9 s (400 k-points, spin-polarised, light settings) on 4 vCPUs (AMD EPYC), summing to 23 s.", "r²SCAN+rVV10 relaxation (4 atoms, 512 k-points, 8 steps): 14 s on 4 vCPUs (AMD EPYC).", "r²SCAN+rVV10 relaxation (4 atoms, 2,700 k-points, 7 steps): 11 s on 16 vCPUs (AMD EPYC).", "r²SCAN+rVV10 single point with band energies, 3 runs (4 atoms, 675 k-points): from 6 s (bands at 26 k-points) to 13 s (bands at 267 k-points) on 4 vCPUs (AMD EPYC), summing to 26 s.", "r²SCAN+rVV10 single point with band energies (4 atoms, 675 k-points, bands at 1,010 k-points): 8 s on 16 vCPUs (AMD EPYC).", "Together these used 10 vCPU-minutes."]}}